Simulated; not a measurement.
{"formula": "Bi2FeSbO8", "space_group": "Cmmm", "property": "magnetic ground state among collinear orders", "method": {"name": "r²SCAN+U (U = 2.5 eV on Fe)", "program": "dft", "known_error": "On oxides and halides with a U in our tests, it told rightly whether a magnet has a net moment or is an antiferromagnet in 158 of 184, missed measured ordered moments by 0.3 μB on average, and gave an order to 10 of 11 that really have none. Its competing phases and elements may have used any of our builds. Put on one zero, their energies agreed within 0.13 meV per atom in nine of ten, but about one magnetic run in fifty ended in another state."}, "notes": ["The moments are spins alone, and a site's is that within a sphere whose radius is about 0.4 of its atom's shortest bond.", "A label such as O2 counts that element's sites, in the structure's order.", "The values with spin–orbit coupling rest on a further run, with no atom moved and the spins started along c. All the others leave it out.", "The polarisation is averaged over about 0.1 eV.", "Moments that are too large can reverse the polarisation's sign, as they do in iron."], "caution": "Some of these results are doubtful; see the notes after them.", "structure": {"cell": {"a": 6.853, "b": 6.957, "c": 6.632}, "sites": [["Bi", "4k", 0, 0, 0.2449], ["Fe", "2b", 0.5, 0, 0], ["Sb", "2c", 0.5, 0, 0.5], ["O", "4g", 0.2152, 0, 0], ["O", "4h", 0.21, 0, 0.5], ["O", "8n", 0, 0.32, 0.261]], "relaxed_in": "r²SCAN+U (U = 2.5 eV on Fe)", "starting_structure": "a calculated one from the Alexandria database"}, "values": {"magnetic_order": "ferromagnetic", "kind_of_order_is_decided_in_this_method": false, "net_moment_μB_per_formula_unit": 4.18, "magnetisation_T": 0.31, "site_moments_μB": {"Bi": -0.04, "Fe": 3.92, "O2": -0.05}, "spin_polarisation_at_fermi_level_percent": 10, "with_spin_orbit": {"sizes_of_spin_moments_μB": {"Fe": 3.92}, "net_spin_moment_μB_per_formula_unit": 4.36}, "without_it_on_the_same_k_points": {"sizes_of_spin_moments_μB": {"Fe": 3.92}, "net_spin_moment_μB_per_formula_unit": 4.38}, "list_of_orders": [{"order": "parallel spins", "energy_meV_per_magnetic_atom": 0}, {"order": "spins opposed in none of the Fe–Fe pairs at 4.88 Å and all at 6.63 Å", "energy_meV_per_magnetic_atom": 4.3}, {"order": "spins opposed in 1/4 of the Fe–Fe pairs at 4.88 Å and none at 6.63 Å", "energy_meV_per_magnetic_atom": 21}, {"order": "spins opposed in half of the Fe–Fe pairs at 4.88 Å and none at 6.63 Å", "energy_meV_per_magnetic_atom": 33}, {"order": "spins opposed in all of the Fe–Fe pairs at 4.88 Å and all at 6.63 Å", "energy_meV_per_magnetic_atom": 43}]}, "ground_state": {"method": "r²SCAN+U", "program": "dft", "energy_above_hull_meV_per_atom": 124}, "notes_on_the_results": {"notes": ["By their coarse meshes of k-points, the list's energies can be several meV off.", "In r²SCAN the crystal comes out antiferromagnetic instead.", "The magnetic order is undecided, since the lowest states are too close to rank with confidence. One of them has opposed spins and no net moment, and the values are for another.", "This is the lowest state found from eight collinear starts. The list's distances and energies, per Fe, are from rougher runs with fewer k-points, on the structure relaxed from parallel spins. With the two compared states relaxed and with the full k-points, the best other state lies 0.3 meV per Fe higher. The list leaves out further states, from +42 up.", "The electrons with a U may settle in several states, and this is the lowest that a search found in this cell.", "The crystal comes out as a metal with its U, which suits insulators: a U favours moments, and an order of charges or orbitals that would open a gap can be missed."]}}